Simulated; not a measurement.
{"formula": "ScZr2Ir3", "space_group": "P-3m1", "property": "relaxed structure and formation energy", "method": {"name": "r²SCAN", "program": "our DFT code", "known_error": "On alloys and other crystals with few anions or none in our tests, it missed measured formation enthalpies by 0.05 eV per atom and volumes by 1.5% on average. Its competing phases and elements may have used any of our builds. Put on one zero, their energies agreed within 0.13 meV per atom in nine of ten, but about one magnetic run in fifty ended in another state."}, "notes": ["The values with spin–orbit coupling rest on a further run, with no atom moved. All the others leave it out. In our tests on six compounds, our DFT code and VASP differed by 0.01 eV per atom on average in the coupling's effect on the formation energy.", "The hull is built from a list of measured and predicted phases of these elements, in the same method. Most of those were relaxed by a learned potential and then loosely by DFT, which in a few left the potential's cell as it was.", "In our tests the cohesive energies of 22 transition metals missed by 0.4 eV per atom on average, and a compound carries its elements' errors in proportion.", "The states at the Fermi level are averaged over about 0.1 eV.", "A label such as Ir1 counts that element's sites, in the structure's order.", "The formation energy is relative to hcp Sc (ferromagnetic in r²SCAN, unlike the real metal; the moments lower that metal by about 40 meV per Sc atom), ω-Zr (lower in r²SCAN than its usual form) and fcc Ir.", "Our list of phases has no other structure of this formula, so none was compared."], "structure": {"cell": {"a": 4.629, "c": 5.667}, "sites": [["Sc", "1a", 0, 0, 0], ["Zr", "2d", "1/3", "2/3", 0.3271], ["Ir", "1b", 0, 0, 0.5], ["Ir", "2d", "1/3", "2/3", 0.8278]], "relaxed_in": "r²SCAN", "before_relaxation": {"source": "a calculated one from the Alexandria database", "space_group": "P-3m1", "cell": {"a": 4.653, "c": 5.691}, "sites": [["Sc", "1a", 0, 0, 0], ["Zr", "2d", "1/3", "2/3", 0.3277], ["Ir", "1b", 0, 0, 0.5], ["Ir", "2d", "1/3", "2/3", 0.8316]]}}, "values": {"formation_energy_eV_per_atom": -0.938, "energy_above_hull_meV_per_atom": 84, "cohesive_energy_eV_per_atom": 7.07, "band_gap_eV": 0.0, "states_at_fermi_level_per_eV_per_atom": 0.83, "unenhanced_sommerfeld_coefficient_mJ_per_K2_per_mol_of_atoms": 1.95, "density_g_per_cm3": 12.7, "volume_Å3_per_atom": 17.52, "magnetic_order": "none", "formation_energy_with_spin_orbit_eV_per_atom": -0.923, "band_gap_with_spin_orbit_eV": 0.0, "states_at_fermi_level_with_spin_orbit_per_eV_per_atom": 0.84, "dimensions_of_bonding": 3, "is_polar": false, "nearest_neighbours_Å": {"Zr–Ir": 2.81, "Sc–Ir": 2.83}, "neighbours": {"Sc": "8 Ir (2 at 2.83 and 6 at 2.85 Å) and 6 Zr at 3.25 Å", "Zr": "8 Ir at 2.81 to 2.85 Å, 3 Sc at 3.25 Å and 3 Zr at 3.31 Å", "Ir1": "2 Sc at 2.83 Å, 6 Zr at 2.85 Å and 6 Ir at 3.25 Å", "Ir2": "5 Zr (3 at 2.81, 1 at 2.83 and 1 at 2.84 Å), 3 Sc at 2.85 Å and 6 Ir (3 at 3.25 and 3 at 3.31 Å)"}, "lowest_mixture_of_other_formulas": [{"formula": "ZrIr", "space_group": "Cmcm", "share_of_atoms": 0.667, "formation_energy_eV_per_atom": -0.972, "structure_is_from": "the Materials Project"}, {"formula": "ScIr", "space_group": "Pm-3m", "share_of_atoms": 0.333, "formation_energy_eV_per_atom": -1.122, "structure_is_from": "the Materials Project"}], "energy_above_that_mixture_meV_per_atom": 84}, "notes_on_the_results": {"notes": ["DFT reaches this structure both by itself and after a learned potential has taken the relaxation's first steps. No distortion of lower symmetry was looked for, except any that an order of spins or orbitals brings, so the crystal may be unstable against one.", "No lower state came from starting with parallel or opposed spins."]}, "run_times": {"relaxation_and_ground_state": ["The learned potential PET-MAD, first guess at the structure, which DFT may not use (6 atoms): 10 s on 4 vCPUs (AMD EPYC).", "Our DFT code, r²SCAN single point, 11 runs: from 7 s (6 atoms, 288 k-points, light settings) to 29 s (12 atoms, 144 k-points, spin-polarised, light settings) on 4 vCPUs (Intel Xeon), summing to 2.9 min.", "Our DFT code, r²SCAN single point (12 atoms, 144 k-points, spin-polarised, light settings): 10 s on 16 vCPUs (Intel Xeon).", "Our DFT code, r²SCAN relaxation, 3 runs (6 atoms): from 22 s (144 k-points, spin-polarised, 5 steps) to 25 s (448 k-points, 6 steps) on 4 vCPUs (Intel Xeon), summing to 71 s.", "Our DFT code, r²SCAN single point with band energies (6 atoms, 525 k-points, bands at 231 k-points): 15 s on 4 vCPUs (Intel Xeon).", "Our DFT code, r²SCAN single point with density of states (6 atoms, 240 k-points, 1,920-point k-mesh for the density of states): 18 s on 4 vCPUs (Intel Xeon).", "Our DFT code, r²SCAN+SOC single point with density of states (6 atoms, 240 k-points, 1,920-point k-mesh for the density of states): 14 s on 16 vCPUs (Intel Xeon).", "Together these used 26 vCPU-minutes."]}}